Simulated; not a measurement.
{"formula": "Li2Co3O6", "space_group": "Cc", "property": "Bader charges", "method": {"name": "r²SCAN+U (U = 2.3 eV on Co), with Bader's analysis of the density", "program": "our DFT code", "known_error": "In our tests on over 100 crystals, our DFT code's and VASP's mean charges of an element differed by 0.01 e in the median, and by about 0.3 e at most, in perchlorates, where our DFT code's match a calculation with all the electrons."}, "notes": ["Sites are numbered by element in the order of the structure's list, and are given only where an element's atoms differ by 0.05 e or more.", "A Bader charge is not an oxidation state: in a salt it's usually smaller, and in an alloy it also counts how the atoms share the space.", "Our own script averages the atoms' charges, and gives any maximum of the density on a bond between two like atoms of a non-metal or metalloid to those atoms.", "The remaining notes are on the crystal's structure and ground state.", "In our tests on oxides, the gap in r²SCAN with a U missed measured ones by 0.5 eV on average, and was about as often too wide as too narrow.", "r²SCAN+U can choose the wrong magnetic order, or give one to a crystal that really has none."], "structure": {"cell": {"a": 8.363, "b": 4.83, "c": 10.047, "beta": 106.26}, "sites": [["Li", "4a", 0, 0.0825, 0], ["Li", "4a", 0.167, 0.4109, 0.5031], ["Co", "4a", 0.0777, 0.418, 0.242], ["Co", "4a", 0.2486, 0.0826, 0.7497], ["Co", "4a", 0.4124, 0.4156, 0.2426], ["O", "4a", 0.0502, 0.2475, 0.6412], ["O", "4a", 0.1104, 0.0914, 0.3481], ["O", "4a", 0.2064, 0.2504, 0.1409], ["O", "4a", 0.2789, 0.4258, 0.8481], ["O", "4a", 0.3775, 0.2513, 0.6409], ["O", "4a", 0.4541, 0.0849, 0.349]], "relaxed_in": "r²SCAN+U (U = 2.3 eV on Co)", "starting_structure": "a calculated one from the Materials Project"}, "values": {"mean_charges_e": {"Li": 0.91, "Co": 1.54, "O": -1.07}, "charges_of_unlike_sites_e": {"Co1": 1.65, "Co2": 1.51, "Co3": 1.47}, "mean_basin_volumes_Å3": {"Li": 3.0, "Co": 6.9, "O": 11.8}}, "ground_state": {"method": "r²SCAN+U", "program": "our DFT code", "energy_above_hull_meV_per_atom": 46, "magnetic_order": "antiferromagnetic"}, "notes_on_the_results": {"notes": ["The remaining notes are on the crystal's structure and ground state.", "Another structure of this formula, one built by analogy with a form of Li₂Ni₃O₆, in space group P-1, lies 14 meV per atom below the crystal."]}, "run_times": {"this_property": ["Our DFT code, r²SCAN+U single point with Bader charges (44 atoms, 120 k-points, spin-polarised): 5.9 min on 16 vCPUs (AMD EPYC)."]}}